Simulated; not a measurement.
{"material": "amorphous La₀.₇Nd₀.₃O₁.₅ on GaN", "family": "amorphous insulators on GaN and silicon carbide", "design": {"channel": "GaN", "host": "La", "guest": "Nd", "share": 0.3, "nitrogen": 0}, "what": "one periodic stack of amorphous La₀.₇Nd₀.₃O₁.₅ and GaN(0001), with two interfaces", "formula": "Ga120La28Nd12H18N120O69", "method": "Quenched from the melt with the learned potential PET-MAD, and partly relaxed in r²SCAN (our DFT code) with the channel's inner planes held. The barriers use this stack's line-up, HSE06 edges for the channel, and dielectric-dependent PBE0 edges for the vibrating glass. The channel is two mirrored halves, whose backs are capped with hydrogen and face each other across a gap.", "check_against_measurements": {"summary": "Barriers for holes were compared with 18 photoemission values from three groups, mostly of simple oxides on GaN. A change of insulator within one group's values was 0.63 eV off, against 1.03 eV for predicting no change, but among the metal oxides alone it was hardly better than predicting no change. Barriers for electrons failed the same check (1.6 eV off, no better than no change), and oxynitrides, the interface's own dipole and the other properties are unchecked.", "properties": {"barrier for holes": {"bar": "missed, with an error in a change of 0.63 eV, where 0.5 was allowed and predicting no change gives 1.03", "least_change_taken_as_resolved": "0.65 eV"}}, "failed": {"barrier for electrons": "an error in a change of 1.63 eV, against a bar of 0.50 and 1.60 for predicting no change"}}, "known_limit": "Against 12 measured cases on GaN and SiC, ten of this method's conduction edges were within about 0.8 eV, as often high as low. MgO's was about 3 eV too low, and that of an oxide of Al and Ti 1.5 eV too high. So a change in the barrier for electrons between insulators was no better than predicting none. Where our DFT code holds a lanthanide's 4f shell in the core, it uses pslibrary's PAW files with an added f projector. That projector was set by agreement with VASP, so a repeat in VASP isn't wholly independent.", "caveats": ["The learned potential treated Nd as La. DFT has Nd with its 4f shell in the core, so the edges leave out any 4f levels.", "By our own rule, a cell is partly crystallised if its cations' strongest Bragg peak is over half a perfect crystal's. Glassy ones have 0.15 to 0.4 of it, and some lie between.", "The hybrid's gaps of these glasses can miss those of real films by about 2 eV either way. Silica's is 9.9 eV against a measured 8.9 (Afanas'ev and Stesmans, 2000), and MgO's barriers on GaN are 2.3 eV for holes and 0.1 for electrons, against a measured 1.2 and 2.8 (Supardan and colleagues, 2019)."], "against_photoemission": "This very pair wasn't compared. In the check's La₂O₃ on GaN, the barrier for holes is 0.97 eV below one group's measured value. This design may miss by another amount.", "quench_ps": 13.8, "partly_crystallised": false, "strongest_bragg_peak_of_the_cations": 0.394, "barriers_ev": {"electrons": 1.806, "holes": 0.138}, "r2scan_gap_at_one_k_point_ev": 2.063, "largest_force_left_ev_angstrom": 0.074, "structure_from_learned_potential": {"lattice_angstrom": [[9.567, 5.524, 0.0], [-9.567, 5.524, 0.0], [0.0, 0.0, 49.203]], "sites_fractional": [["Ga", 0.9943, 0.4989, 0.572], ["Ga", 0.178, 0.8264, 0.5684], ["Ga", 0.0056, 0.0029, 0.5692], ["Ga", 0.1678, 0.3325, 0.5633], ["Ga", 0.328, 0.6562, 0.5723], ["Ga", 0.3338, 0.1659, 0.569], ["Ga", 0.51, 0.497, 0.5731], ["Ga", 0.6611, 0.8263, 0.5703], ["Ga", 0.5029, 0.0029, 0.5599], ["Ga", 0.6669, 0.3307, 0.5724], ["Ga", 0.8429, 0.682, 0.5695], ["Ga", 0.8335, 0.1603, 0.5742], ["N", 0.1648, 0.6539, 0.5565], ["N", 0.335, 0.0006, 0.555], ["N", 0.1698, 0.1683, 0.5553], ["N", 0.3407, 0.4975, 0.5582], ["N", 0.4936, 0.8283, 0.5575], ["N", 0.5027, 0.3308, 0.5574], ["N", 0.6672, 0.6652, 0.5571], ["N", 0.8311, 0.995, 0.558], ["N", 0.674, 0.1686, 0.5572], ["N", 0.8305, 0.5028, 0.5583], ["N", 0.0151, 0.84, 0.5563], ["N", 0.9971, 0.3303, 0.559], ["Ga", 0.1662, 0.6643, 0.5173], ["Ga", 0.3309, 0.0, 0.5156], ["Ga", 0.1668, 0.1654, 0.516], ["Ga", 0.3367, 0.5014, 0.5174], ["Ga", 0.4992, 0.8298, 0.5166], ["Ga", 0.5011, 0.3339, 0.518], ["Ga", 0.6667, 0.6658, 0.5176], ["Ga", 0.8328, 0.9996, 0.5181], ["Ga", 0.671, 0.1707, 0.5168], ["Ga", 0.8328, 0.5008, 0.5183], ["Ga", 0.0016, 0.834, 0.517], ["Ga", 0.9977, 0.3332, 0.5176], ["N", 0.0, 0.5, 0.5044], ["N", 0.1667, 0.8333, 0.5044], ["N", 0.0, 0.0, 0.5044], ["N", 0.1667, 0.3333, 0.5044], ["N", 0.3333, 0.6667, 0.5044], ["N", 0.3333, 0.1667, 0.5044], ["N", 0.5, 0.5, 0.5044], ["N", 0.6667, 0.8333, 0.5044], ["N", 0.5, 0.0, 0.5044], ["N", 0.6667, 0.3333, 0.5044], ["N", 0.8333, 0.6667, 0.5044], ["N", 0.8333, 0.1667, 0.5044], ["Ga", 0.0, 0.5, 0.4647], ["Ga", 0.1667, 0.8333, 0.4647], ["Ga", 0.0, 0.0, 0.4647], ["Ga", 0.1667, 0.3333, 0.4647], ["Ga", 0.3333, 0.6667, 0.4647], ["Ga", 0.3333, 0.1667, 0.4647], ["Ga", 0.5, 0.5, 0.4647], ["Ga", 0.6667, 0.8333, 0.4647], ["Ga", 0.5, 0.0, 0.4647], ["Ga", 0.6667, 0.3333, 0.4647], ["Ga", 0.8333, 0.6667, 0.4647], ["Ga", 0.8333, 0.1667, 0.4647], ["N", 0.1667, 0.6667, 0.4517], ["N", 0.3333, 1.0, 0.4517], ["N", 0.1667, 0.1667, 0.4517], ["N", 0.3333, 0.5, 0.4517], ["N", 0.5, 0.8333, 0.4517], ["N", 0.5, 0.3333, 0.4517], ["N", 0.6667, 0.6667, 0.4517], ["N", 0.8333, 1.0, 0.4517], ["N", 0.6667, 0.1667, 0.4517], ["N", 0.8333, 0.5, 0.4517], ["N", 0.0, 0.8333, 0.4517], ["N", 1.0, 0.3333, 0.4517], ["Ga", 0.1667, 0.6667, 0.4119], ["Ga", 0.3333, 1.0, 0.4119], ["Ga", 0.1667, 0.1667, 0.4119], ["Ga", 0.3333, 0.5, 0.4119], ["Ga", 0.5, 0.8333, 0.4119], ["Ga", 0.5, 0.3333, 0.4119], ["Ga", 0.6667, 0.6667, 0.4119], ["Ga", 0.8333, 1.0, 0.4119], ["Ga", 0.6667, 0.1667, 0.4119], ["Ga", 0.8333, 0.5, 0.4119], ["Ga", 0.0, 0.8333, 0.4119], ["Ga", 1.0, 0.3333, 0.4119], ["N", 0.0, 0.5, 0.3989], ["N", 0.1667, 0.8333, 0.3989], ["N", 0.0, 0.0, 0.3989], ["N", 0.1667, 0.3333, 0.3989], ["N", 0.3333, 0.6667, 0.3989], ["N", 0.3333, 0.1667, 0.3989], ["N", 0.5, 0.5, 0.3989], ["N", 0.6667, 0.8333, 0.3989], ["N", 0.5, 0.0, 0.3989], ["N", 0.6667, 0.3333, 0.3989], ["N", 0.8333, 0.6667, 0.3989], ["N", 0.8333, 0.1667, 0.3989], ["Ga", 0.0, 0.5, 0.3591], ["Ga", 0.1667, 0.8333, 0.3591], ["Ga", 0.0, 0.0, 0.3591], ["Ga", 0.1667, 0.3333, 0.3591], ["Ga", 0.3333, 0.6667, 0.3591], ["Ga", 0.3333, 0.1667, 0.3591], ["Ga", 0.5, 0.5, 0.3591], ["Ga", 0.6667, 0.8333, 0.3591], ["Ga", 0.5, 0.0, 0.3591], ["Ga", 0.6667, 0.3333, 0.3591], ["Ga", 0.8333, 0.6667, 0.3591], ["Ga", 0.8333, 0.1667, 0.3591], ["N", 0.1667, 0.6667, 0.3461], ["N", 0.3333, 1.0, 0.3461], ["N", 0.1667, 0.1667, 0.3461], ["N", 0.3333, 0.5, 0.3461], ["N", 0.5, 0.8333, 0.3461], ["N", 0.5, 0.3333, 0.3461], ["N", 0.6667, 0.6667, 0.3461], ["N", 0.8333, 1.0, 0.3461], ["N", 0.6667, 0.1667, 0.3461], ["N", 0.8333, 0.5, 0.3461], ["N", 0.0, 0.8333, 0.3461], ["N", 1.0, 0.3333, 0.3461], ["H", 0.3333, 1.0, 0.3254], ["H", 0.1667, 0.1667, 0.3254], ["H", 0.3333, 0.5, 0.3254], ["H", 0.5, 0.8333, 0.3254], ["H", 0.6667, 0.6667, 0.3254], ["H", 0.6667, 0.1667, 0.3254], ["H", 0.8333, 0.5, 0.3254], ["H", 0.0, 0.8333, 0.3254], ["H", 1.0, 0.3333, 0.3254], ["Ga", 0.0068, 0.5011, 0.0006], ["Ga", 0.1646, 0.8382, 0.9982], ["Ga", 0.9887, 0.9989, 0.9972], ["Ga", 0.1673, 0.3298, 0.9973], ["Ga", 0.3318, 0.6715, 0.9993], ["Ga", 0.3384, 0.17, 0.9996], ["Ga", 0.5002, 0.4974, 0.0105], ["Ga", 0.6581, 0.8209, 0.9998], ["Ga", 0.5033, 0.0036, 0.9984], ["Ga", 0.6714, 0.3473, 0.9996], ["Ga", 0.8358, 0.6671, 0.0095], ["Ga", 0.8301, 0.1696, 0.9997], ["N", 0.1679, 0.6728, 0.0129], ["N", 0.3343, 0.0011, 0.0121], ["N", 0.1643, 0.1627, 0.0113], ["N", 0.3327, 0.5009, 0.0124], ["N", 0.4992, 0.8342, 0.0128], ["N", 0.5011, 0.332, 0.0152], ["N", 0.6679, 0.6644, 0.0159], ["N", 0.8233, 0.996, 0.0121], ["N", 0.6658, 0.1754, 0.0123], ["N", 0.8403, 0.5025, 0.0147], ["N", 0.9987, 0.8389, 0.013], ["N", 0.0038, 0.3317, 0.0126], ["Ga", 0.1669, 0.6681, 0.0525], ["Ga", 0.334, 0.9998, 0.052], ["Ga", 0.1663, 0.1663, 0.0517], ["Ga", 0.3292, 0.4999, 0.0535], ["Ga", 0.4997, 0.8341, 0.0524], ["Ga", 0.5, 0.3297, 0.0546], ["Ga", 0.6674, 0.6691, 0.0558], ["Ga", 0.8326, 0.9999, 0.0521], ["Ga", 0.6663, 0.1669, 0.0522], ["Ga", 0.8341, 0.4974, 0.0543], ["Ga", 0.0037, 0.8377, 0.0535], ["Ga", 0.0004, 0.3324, 0.0524], ["N", 0.0, 0.5, 0.0658], ["N", 0.1667, 0.8333, 0.0658], ["N", 0.0, 0.0, 0.0658], ["N", 0.1667, 0.3333, 0.0658], ["N", 0.3333, 0.6667, 0.0658], ["N", 0.3333, 0.1667, 0.0658], ["N", 0.5, 0.5, 0.0658], ["N", 0.6667, 0.8333, 0.0658], ["N", 0.5, 0.0, 0.0658], ["N", 0.6667, 0.3333, 0.0658], ["N", 0.8333, 0.6667, 0.0658], ["N", 0.8333, 0.1667, 0.0658], ["Ga", 0.0, 0.5, 0.1056], ["Ga", 0.1667, 0.8333, 0.1056], ["Ga", 0.0, 0.0, 0.1056], ["Ga", 0.1667, 0.3333, 0.1056], ["Ga", 0.3333, 0.6667, 0.1056], ["Ga", 0.3333, 0.1667, 0.1056], ["Ga", 0.5, 0.5, 0.1056], ["Ga", 0.6667, 0.8333, 0.1056], ["Ga", 0.5, 0.0, 0.1056], ["Ga", 0.6667, 0.3333, 0.1056], ["Ga", 0.8333, 0.6667, 0.1056], ["Ga", 0.8333, 0.1667, 0.1056], ["N", 0.1667, 0.6667, 0.1186], ["N", 0.3333, 1.0, 0.1186], ["N", 0.1667, 0.1667, 0.1186], ["N", 0.3333, 0.5, 0.1186], ["N", 0.5, 0.8333, 0.1186], ["N", 0.5, 0.3333, 0.1186], ["N", 0.6667, 0.6667, 0.1186], ["N", 0.8333, 1.0, 0.1186], ["N", 0.6667, 0.1667, 0.1186], ["N", 0.8333, 0.5, 0.1186], ["N", 0.0, 0.8333, 0.1186], ["N", 1.0, 0.3333, 0.1186], ["Ga", 0.1667, 0.6667, 0.1584], ["Ga", 0.3333, 1.0, 0.1584], ["Ga", 0.1667, 0.1667, 0.1584], ["Ga", 0.3333, 0.5, 0.1584], ["Ga", 0.5, 0.8333, 0.1584], ["Ga", 0.5, 0.3333, 0.1584], ["Ga", 0.6667, 0.6667, 0.1584], ["Ga", 0.8333, 1.0, 0.1584], ["Ga", 0.6667, 0.1667, 0.1584], ["Ga", 0.8333, 0.5, 0.1584], ["Ga", 0.0, 0.8333, 0.1584], ["Ga", 1.0, 0.3333, 0.1584], ["N", 0.0, 0.5, 0.1714], ["N", 0.1667, 0.8333, 0.1714], ["N", 0.0, 0.0, 0.1714], ["N", 0.1667, 0.3333, 0.1714], ["N", 0.3333, 0.6667, 0.1714], ["N", 0.3333, 0.1667, 0.1714], ["N", 0.5, 0.5, 0.1714], ["N", 0.6667, 0.8333, 0.1714], ["N", 0.5, 0.0, 0.1714], ["N", 0.6667, 0.3333, 0.1714], ["N", 0.8333, 0.6667, 0.1714], ["N", 0.8333, 0.1667, 0.1714], ["Ga", 0.0, 0.5, 0.2111], ["Ga", 0.1667, 0.8333, 0.2111], ["Ga", 0.0, 0.0, 0.2111], ["Ga", 0.1667, 0.3333, 0.2111], ["Ga", 0.3333, 0.6667, 0.2111], ["Ga", 0.3333, 0.1667, 0.2111], ["Ga", 0.5, 0.5, 0.2111], ["Ga", 0.6667, 0.8333, 0.2111], ["Ga", 0.5, 0.0, 0.2111], ["Ga", 0.6667, 0.3333, 0.2111], ["Ga", 0.8333, 0.6667, 0.2111], ["Ga", 0.8333, 0.1667, 0.2111], ["N", 0.1667, 0.6667, 0.2241], ["N", 0.3333, 1.0, 0.2241], ["N", 0.1667, 0.1667, 0.2241], ["N", 0.3333, 0.5, 0.2241], ["N", 0.5, 0.8333, 0.2241], ["N", 0.5, 0.3333, 0.2241], ["N", 0.6667, 0.6667, 0.2241], ["N", 0.8333, 1.0, 0.2241], ["N", 0.6667, 0.1667, 0.2241], ["N", 0.8333, 0.5, 0.2241], ["N", 0.0, 0.8333, 0.2241], ["N", 1.0, 0.3333, 0.2241], ["H", 0.3333, 1.0, 0.2449], ["H", 0.1667, 0.1667, 0.2449], ["H", 0.3333, 0.5, 0.2449], ["H", 0.5, 0.8333, 0.2449], ["H", 0.6667, 0.6667, 0.2449], ["H", 0.6667, 0.1667, 0.2449], ["H", 0.8333, 0.5, 0.2449], ["H", 0.0, 0.8333, 0.2449], ["H", 1.0, 0.3333, 0.2449], ["O", 0.2273, 0.8366, 0.7789], ["O", 0.8228, 0.5929, 0.7257], ["La", 0.8113, 0.2315, 0.6543], ["La", 0.4721, 0.2516, 0.6386], ["O", 0.7312, 0.7194, 0.6594], ["La", 0.6336, 0.5574, 0.8794], ["O", 0.1424, 0.8483, 0.9614], ["Nd", 0.4561, 0.8817, 0.7604], ["O", 0.0244, 0.7032, 0.6567], ["O", 0.4364, 0.5546, 0.9031], ["O", 0.7864, 0.3048, 0.8215], ["La", 0.4697, 0.8943, 0.6242], ["O", 0.5391, 0.4886, 0.61], ["O", 0.3175, 0.1398, 0.6053], ["O", 0.3482, 0.1555, 0.8193], ["O", 0.0297, 0.519, 0.7862], ["O", 0.8836, 0.1184, 0.6922], ["O", 0.383, 0.7485, 0.6617], ["O", 0.6279, 0.4815, 0.7961], ["La", 0.0719, 0.6801, 0.7489], ["O", 0.0552, 0.3672, 0.6572], ["O", 0.5503, 0.1124, 0.8587], ["O", 0.8657, 0.7762, 0.7913], ["O", 0.4235, 0.4076, 0.8513], ["O", 0.0729, 0.7291, 0.8281], ["La", 0.1493, 0.5917, 0.6409], ["O", 0.837, 0.1259, 0.9044], ["La", 0.2405, 0.6785, 0.8126], ["La", 0.3974, 0.379, 0.8045], ["Nd", 0.9573, 0.0671, 0.8709], ["O", 0.0025, 0.4996, 0.964], ["O", 0.3278, 0.6569, 0.962], ["O", 0.624, 0.8098, 0.6072], ["La", 0.0301, 0.7376, 0.8744], ["O", 0.5221, 0.8786, 0.9112], ["O", 0.8216, 0.8665, 0.7271], ["O", 0.6261, 0.7472, 0.9649], ["La", 0.1379, 0.9302, 0.6276], ["La", 0.6918, 0.6468, 0.7564], ["O", 0.5124, 0.9051, 0.8114], ["O", 0.2652, 0.6885, 0.7326], ["Nd", 0.3435, 0.5227, 0.7325], ["La", 0.3133, 0.1403, 0.7439], ["O", 0.8123, 0.0897, 0.7781], ["La", 0.2505, 0.4506, 0.8682], ["La", 0.1066, 0.957, 0.8094], ["O", 0.815, 0.5284, 0.8579], ["O", 0.5077, 0.6891, 0.7671], ["La", 0.3546, 0.1667, 0.8713], ["Nd", 0.7783, 0.3005, 0.8725], ["La", 0.6624, 0.8747, 0.6949], ["Nd", 0.3476, 0.9266, 0.6927], ["Nd", 0.9359, 0.7869, 0.6932], ["Nd", 0.5549, 0.1423, 0.8095], ["La", 0.5706, 0.2248, 0.9362], ["La", 0.3099, 0.825, 0.9336], ["La", 0.7398, 0.8958, 0.8075], ["O", 0.478, 0.1026, 0.7651], ["La", 0.5757, 0.4127, 0.702], ["O", 0.2352, 0.8204, 0.6036], ["La", 0.4265, 0.5341, 0.9469], ["O", 0.0297, 0.0419, 0.6053], ["O", 0.3761, 0.2077, 0.9631], ["O", 0.6985, 0.3726, 0.6657], ["O", 0.1704, 0.2791, 0.7218], ["O", 0.8259, 0.3864, 0.917], ["O", 0.6645, 0.3127, 0.6094], ["O", 0.9618, 0.0654, 0.8235], ["O", 0.7156, 0.8672, 0.8543], ["O", 0.9741, 0.5062, 0.6089], ["O", 0.0372, 0.9889, 0.6643], ["La", 0.9818, 0.2867, 0.8086], ["O", 0.9617, 0.9966, 0.9603], ["O", 0.8416, 0.7061, 0.9036], ["O", 0.9984, 0.3052, 0.8579], ["O", 0.5165, 0.0041, 0.9611], ["O", 0.8748, 0.7471, 0.6051], ["O", 0.1479, 0.8844, 0.7184], ["O", 0.8203, 0.1769, 0.9625], ["O", 0.3937, 0.3829, 0.6644], ["O", 0.0967, 0.6662, 0.9119], ["O", 0.37, 0.0084, 0.649], ["Nd", 0.5194, 0.8828, 0.8657], ["O", 0.4597, 0.3943, 0.7457], ["La", 0.1296, 0.227, 0.677], ["La", 0.8307, 0.934, 0.6303], ["O", 0.333, 0.6322, 0.6094], ["O", 0.5324, 0.614, 0.7056], ["O", 0.1273, 0.1067, 0.7712], ["O", 0.1105, 0.9708, 0.8597], ["La", 0.1749, 0.0933, 0.938], ["La", 0.9887, 0.3308, 0.9343], ["La", 0.4889, 0.6002, 0.6442], ["O", 0.4159, 0.1726, 0.7007], ["O", 0.5628, 0.3384, 0.8958], ["O", 0.6787, 0.4187, 0.9652], ["O", 0.1791, 0.2172, 0.8951], ["O", 0.8185, 0.1393, 0.6108], ["La", 0.8026, 0.5522, 0.6307], ["O", 0.5342, 0.946, 0.7167], ["Nd", 0.8502, 0.5455, 0.8114], ["O", 0.3006, 0.6818, 0.8576], ["Nd", 0.9025, 0.6091, 0.9404], ["Nd", 0.9489, 0.0981, 0.7416], ["Nd", 0.7127, 0.959, 0.9392], ["O", 0.2292, 0.4473, 0.8167], ["O", 0.1909, 0.3363, 0.9598], ["O", 0.6599, 0.9887, 0.6545], ["O", 0.334, 0.046, 0.9132]]}, "structure_after_r2scan": {"lattice_angstrom": [[9.567, 5.524, 0.0], [-9.567, 5.524, 0.0], [0.0, 0.0, 49.203]], "sites_fractional": [["Ga", 0.9938, 0.501, 0.5727], ["Ga", 0.176, 0.8279, 0.5691], ["Ga", 0.0042, 0.0036, 0.5694], ["Ga", 0.1672, 0.3324, 0.5645], ["Ga", 0.3281, 0.6582, 0.5728], ["Ga", 0.3336, 0.1678, 0.5694], ["Ga", 0.5098, 0.4988, 0.5737], ["Ga", 0.6607, 0.8281, 0.5708], ["Ga", 0.5024, 0.0034, 0.5605], ["Ga", 0.6665, 0.3323, 0.5731], ["Ga", 0.8419, 0.6837, 0.5697], ["Ga", 0.834, 0.1625, 0.5741], ["N", 0.1648, 0.6564, 0.5569], ["N", 0.3345, 0.0016, 0.5553], ["N", 0.1693, 0.1692, 0.5552], ["N", 0.3397, 0.4984, 0.5585], ["N", 0.4932, 0.8292, 0.5572], ["N", 0.5027, 0.3329, 0.5576], ["N", 0.6663, 0.6669, 0.5572], ["N", 0.8304, 0.9964, 0.5578], ["N", 0.6731, 0.1699, 0.5573], ["N", 0.8302, 0.5044, 0.5584], ["N", 0.0144, 0.8413, 0.5562], ["N", 0.9979, 0.3328, 0.559], ["Ga", 0.1661, 0.6645, 0.5178], ["Ga", 0.3308, 0.0001, 0.5161], ["Ga", 0.1669, 0.1659, 0.5163], ["Ga", 0.3365, 0.5012, 0.518], ["Ga", 0.4991, 0.83, 0.517], ["Ga", 0.5013, 0.3344, 0.5184], ["Ga", 0.6664, 0.666, 0.518], ["Ga", 0.8326, 0.9996, 0.5183], ["Ga", 0.6709, 0.1709, 0.5172], ["Ga", 0.8327, 0.501, 0.5187], ["Ga", 0.0017, 0.8342, 0.5173], ["Ga", 0.9981, 0.3337, 0.5181], ["N", 0.0, 0.5, 0.5044], ["N", 0.1667, 0.8333, 0.5044], ["N", 0.0, 0.0, 0.5044], ["N", 0.1667, 0.3333, 0.5044], ["N", 0.3333, 0.6667, 0.5044], ["N", 0.3333, 0.1667, 0.5044], ["N", 0.5, 0.5, 0.5044], ["N", 0.6667, 0.8333, 0.5044], ["N", 0.5, 0.0, 0.5044], ["N", 0.6667, 0.3333, 0.5044], ["N", 0.8333, 0.6667, 0.5044], ["N", 0.8333, 0.1667, 0.5044], ["Ga", 0.0, 0.5, 0.4647], ["Ga", 0.1667, 0.8333, 0.4647], ["Ga", 0.0, 0.0, 0.4647], ["Ga", 0.1667, 0.3333, 0.4647], ["Ga", 0.3333, 0.6667, 0.4647], ["Ga", 0.3333, 0.1667, 0.4647], ["Ga", 0.5, 0.5, 0.4647], ["Ga", 0.6667, 0.8333, 0.4647], ["Ga", 0.5, 0.0, 0.4647], ["Ga", 0.6667, 0.3333, 0.4647], ["Ga", 0.8333, 0.6667, 0.4647], ["Ga", 0.8333, 0.1667, 0.4647], ["N", 0.1667, 0.6667, 0.4517], ["N", 0.3333, 1.0, 0.4517], ["N", 0.1667, 0.1667, 0.4517], ["N", 0.3333, 0.5, 0.4517], ["N", 0.5, 0.8333, 0.4517], ["N", 0.5, 0.3333, 0.4517], ["N", 0.6667, 0.6667, 0.4517], ["N", 0.8333, 1.0, 0.4517], ["N", 0.6667, 0.1667, 0.4517], ["N", 0.8333, 0.5, 0.4517], ["N", 0.0, 0.8333, 0.4517], ["N", 1.0, 0.3333, 0.4517], ["Ga", 0.1667, 0.6667, 0.4119], ["Ga", 0.3333, 1.0, 0.4119], ["Ga", 0.1667, 0.1667, 0.4119], ["Ga", 0.3333, 0.5, 0.4119], ["Ga", 0.5, 0.8333, 0.4119], ["Ga", 0.5, 0.3333, 0.4119], ["Ga", 0.6667, 0.6667, 0.4119], ["Ga", 0.8333, 1.0, 0.4119], ["Ga", 0.6667, 0.1667, 0.4119], ["Ga", 0.8333, 0.5, 0.4119], ["Ga", 0.0, 0.8333, 0.4119], ["Ga", 1.0, 0.3333, 0.4119], ["N", 0.0, 0.5, 0.3989], ["N", 0.1667, 0.8333, 0.3989], ["N", 0.0, 0.0, 0.3989], ["N", 0.1667, 0.3333, 0.3989], ["N", 0.3333, 0.6667, 0.3989], ["N", 0.3333, 0.1667, 0.3989], ["N", 0.5, 0.5, 0.3989], ["N", 0.6667, 0.8333, 0.3989], ["N", 0.5, 0.0, 0.3989], ["N", 0.6667, 0.3333, 0.3989], ["N", 0.8333, 0.6667, 0.3989], ["N", 0.8333, 0.1667, 0.3989], ["Ga", 0.0, 0.5, 0.3591], ["Ga", 0.1667, 0.8333, 0.3591], ["Ga", 0.0, 0.0, 0.3591], ["Ga", 0.1667, 0.3333, 0.3591], ["Ga", 0.3333, 0.6667, 0.3591], ["Ga", 0.3333, 0.1667, 0.3591], ["Ga", 0.5, 0.5, 0.3591], ["Ga", 0.6667, 0.8333, 0.3591], ["Ga", 0.5, 0.0, 0.3591], ["Ga", 0.6667, 0.3333, 0.3591], ["Ga", 0.8333, 0.6667, 0.3591], ["Ga", 0.8333, 0.1667, 0.3591], ["N", 0.1667, 0.6667, 0.3461], ["N", 0.3333, 1.0, 0.3461], ["N", 0.1667, 0.1667, 0.3461], ["N", 0.3333, 0.5, 0.3461], ["N", 0.5, 0.8333, 0.3461], ["N", 0.5, 0.3333, 0.3461], ["N", 0.6667, 0.6667, 0.3461], ["N", 0.8333, 1.0, 0.3461], ["N", 0.6667, 0.1667, 0.3461], ["N", 0.8333, 0.5, 0.3461], ["N", 0.0, 0.8333, 0.3461], ["N", 1.0, 0.3333, 0.3461], ["H", 0.3333, 1.0, 0.3254], ["H", 0.1667, 0.1667, 0.3254], ["H", 0.3333, 0.5, 0.3254], ["H", 0.5, 0.8333, 0.3254], ["H", 0.6667, 0.6667, 0.3254], ["H", 0.6667, 0.1667, 0.3254], ["H", 0.8333, 0.5, 0.3254], ["H", 0.0, 0.8333, 0.3254], ["H", 1.0, 0.3333, 0.3254], ["Ga", 0.0047, 0.4985, 0.9995], ["Ga", 0.1607, 0.8324, 0.9977], ["Ga", 0.9902, 0.9983, 0.9983], ["Ga", 0.1643, 0.3286, 0.9971], ["Ga", 0.3314, 0.6725, 0.9986], ["Ga", 0.334, 0.1677, 0.9986], ["Ga", 0.5001, 0.4967, 0.009], ["Ga", 0.6583, 0.822, 0.9995], ["Ga", 0.4993, 0.0028, 0.9985], ["Ga", 0.6698, 0.3448, 0.9986], ["Ga", 0.8347, 0.6664, 0.0081], ["Ga", 0.8277, 0.1669, 0.9992], ["N", 0.166, 0.6688, 0.0128], ["N", 0.3295, 0.9988, 0.0119], ["N", 0.1642, 0.1641, 0.0119], ["N", 0.3325, 0.501, 0.0119], ["N", 0.4985, 0.8344, 0.0128], ["N", 0.4992, 0.3305, 0.0144], ["N", 0.667, 0.6641, 0.0156], ["N", 0.8227, 0.9952, 0.0126], ["N", 0.6641, 0.174, 0.0123], ["N", 0.8382, 0.5013, 0.0141], ["N", 0.9981, 0.8365, 0.0135], ["N", 0.0009, 0.3296, 0.0126], ["Ga", 0.1666, 0.6676, 0.0521], ["Ga", 0.3331, 0.9996, 0.0516], ["Ga", 0.1665, 0.1666, 0.0516], ["Ga", 0.3295, 0.5, 0.0528], ["Ga", 0.4995, 0.8342, 0.0521], ["Ga", 0.4997, 0.3297, 0.0538], ["Ga", 0.6673, 0.6688, 0.0551], ["Ga", 0.8321, 1.0, 0.052], ["Ga", 0.6661, 0.167, 0.0518], ["Ga", 0.8341, 0.4977, 0.0536], ["Ga", 0.003, 0.8368, 0.0532], ["Ga", 0.0, 0.3321, 0.052], ["N", 0.0, 0.5, 0.0658], ["N", 0.1667, 0.8333, 0.0658], ["N", 0.0, 0.0, 0.0658], ["N", 0.1667, 0.3333, 0.0658], ["N", 0.3333, 0.6667, 0.0658], ["N", 0.3333, 0.1667, 0.0658], ["N", 0.5, 0.5, 0.0658], ["N", 0.6667, 0.8333, 0.0658], ["N", 0.5, 0.0, 0.0658], ["N", 0.6667, 0.3333, 0.0658], ["N", 0.8333, 0.6667, 0.0658], ["N", 0.8333, 0.1667, 0.0658], ["Ga", 0.0, 0.5, 0.1056], ["Ga", 0.1667, 0.8333, 0.1056], ["Ga", 0.0, 0.0, 0.1056], ["Ga", 0.1667, 0.3333, 0.1056], ["Ga", 0.3333, 0.6667, 0.1056], ["Ga", 0.3333, 0.1667, 0.1056], ["Ga", 0.5, 0.5, 0.1056], ["Ga", 0.6667, 0.8333, 0.1056], ["Ga", 0.5, 0.0, 0.1056], ["Ga", 0.6667, 0.3333, 0.1056], ["Ga", 0.8333, 0.6667, 0.1056], ["Ga", 0.8333, 0.1667, 0.1056], ["N", 0.1667, 0.6667, 0.1186], ["N", 0.3333, 1.0, 0.1186], ["N", 0.1667, 0.1667, 0.1186], ["N", 0.3333, 0.5, 0.1186], ["N", 0.5, 0.8333, 0.1186], ["N", 0.5, 0.3333, 0.1186], ["N", 0.6667, 0.6667, 0.1186], ["N", 0.8333, 1.0, 0.1186], ["N", 0.6667, 0.1667, 0.1186], ["N", 0.8333, 0.5, 0.1186], ["N", 0.0, 0.8333, 0.1186], ["N", 1.0, 0.3333, 0.1186], ["Ga", 0.1667, 0.6667, 0.1584], ["Ga", 0.3333, 1.0, 0.1584], ["Ga", 0.1667, 0.1667, 0.1584], ["Ga", 0.3333, 0.5, 0.1584], ["Ga", 0.5, 0.8333, 0.1584], ["Ga", 0.5, 0.3333, 0.1584], ["Ga", 0.6667, 0.6667, 0.1584], ["Ga", 0.8333, 1.0, 0.1584], ["Ga", 0.6667, 0.1667, 0.1584], ["Ga", 0.8333, 0.5, 0.1584], ["Ga", 0.0, 0.8333, 0.1584], ["Ga", 1.0, 0.3333, 0.1584], ["N", 0.0, 0.5, 0.1714], ["N", 0.1667, 0.8333, 0.1714], ["N", 0.0, 0.0, 0.1714], ["N", 0.1667, 0.3333, 0.1714], ["N", 0.3333, 0.6667, 0.1714], ["N", 0.3333, 0.1667, 0.1714], ["N", 0.5, 0.5, 0.1714], ["N", 0.6667, 0.8333, 0.1714], ["N", 0.5, 0.0, 0.1714], ["N", 0.6667, 0.3333, 0.1714], ["N", 0.8333, 0.6667, 0.1714], ["N", 0.8333, 0.1667, 0.1714], ["Ga", 0.0, 0.5, 0.2111], ["Ga", 0.1667, 0.8333, 0.2111], ["Ga", 0.0, 0.0, 0.2111], ["Ga", 0.1667, 0.3333, 0.2111], ["Ga", 0.3333, 0.6667, 0.2111], ["Ga", 0.3333, 0.1667, 0.2111], ["Ga", 0.5, 0.5, 0.2111], ["Ga", 0.6667, 0.8333, 0.2111], ["Ga", 0.5, 0.0, 0.2111], ["Ga", 0.6667, 0.3333, 0.2111], ["Ga", 0.8333, 0.6667, 0.2111], ["Ga", 0.8333, 0.1667, 0.2111], ["N", 0.1667, 0.6667, 0.2241], ["N", 0.3333, 1.0, 0.2241], ["N", 0.1667, 0.1667, 0.2241], ["N", 0.3333, 0.5, 0.2241], ["N", 0.5, 0.8333, 0.2241], ["N", 0.5, 0.3333, 0.2241], ["N", 0.6667, 0.6667, 0.2241], ["N", 0.8333, 1.0, 0.2241], ["N", 0.6667, 0.1667, 0.2241], ["N", 0.8333, 0.5, 0.2241], ["N", 0.0, 0.8333, 0.2241], ["N", 1.0, 0.3333, 0.2241], ["H", 0.3333, 1.0, 0.2449], ["H", 0.1667, 0.1667, 0.2449], ["H", 0.3333, 0.5, 0.2449], ["H", 0.5, 0.8333, 0.2449], ["H", 0.6667, 0.6667, 0.2449], ["H", 0.6667, 0.1667, 0.2449], ["H", 0.8333, 0.5, 0.2449], ["H", 0.0, 0.8333, 0.2449], ["H", 1.0, 0.3333, 0.2449], ["O", 0.2226, 0.8515, 0.7784], ["O", 0.8148, 0.6085, 0.7244], ["La", 0.8118, 0.2459, 0.6539], ["La", 0.4693, 0.2613, 0.6395], ["O", 0.7321, 0.7249, 0.6595], ["La", 0.6288, 0.5821, 0.8801], ["O", 0.1269, 0.8189, 0.9613], ["Nd", 0.4435, 0.892, 0.7606], ["O", 0.0187, 0.7154, 0.6569], ["O", 0.4347, 0.5888, 0.9038], ["O", 0.7728, 0.3316, 0.8199], ["La", 0.4676, 0.9049, 0.6253], ["O", 0.5397, 0.4968, 0.6105], ["O", 0.3171, 0.1478, 0.6054], ["O", 0.349, 0.1839, 0.8182], ["O", 0.0175, 0.5422, 0.7875], ["O", 0.883, 0.1376, 0.6924], ["O", 0.3802, 0.7634, 0.6622], ["O", 0.6245, 0.5167, 0.7975], ["La", 0.0674, 0.6928, 0.748], ["O", 0.055, 0.3833, 0.6576], ["O", 0.5459, 0.1363, 0.8579], ["O", 0.8625, 0.7964, 0.7916], ["O", 0.4177, 0.436, 0.8521], ["O", 0.0646, 0.7531, 0.829], ["La", 0.1474, 0.6066, 0.6411], ["O", 0.8796, 0.0937, 0.9119], ["La", 0.2314, 0.7011, 0.8134], ["La", 0.396, 0.4111, 0.8053], ["Nd", 0.9572, 0.0915, 0.869], ["O", 0.9958, 0.4857, 0.9633], ["O", 0.3284, 0.665, 0.9613], ["O", 0.6225, 0.8189, 0.6072], ["La", 0.0272, 0.7631, 0.8754], ["O", 0.5329, 0.9391, 0.9096], ["O", 0.8238, 0.8863, 0.7265], ["O", 0.6241, 0.7496, 0.9648], ["La", 0.1361, 0.9409, 0.6287], ["La", 0.6894, 0.6679, 0.7565], ["O", 0.5116, 0.9314, 0.8103], ["O", 0.2626, 0.6997, 0.7336], ["Nd", 0.3456, 0.5422, 0.7319], ["La", 0.3172, 0.1622, 0.7442], ["O", 0.8185, 0.1191, 0.7768], ["La", 0.2425, 0.4775, 0.869], ["La", 0.1009, 0.9783, 0.8084], ["O", 0.8085, 0.5551, 0.8573], ["O", 0.5012, 0.7053, 0.7665], ["La", 0.3486, 0.1915, 0.8702], ["Nd", 0.7632, 0.3333, 0.8693], ["La", 0.659, 0.8937, 0.696], ["Nd", 0.3453, 0.9439, 0.6932], ["Nd", 0.9324, 0.8021, 0.6932], ["Nd", 0.5465, 0.1608, 0.8085], ["La", 0.553, 0.2142, 0.9339], ["La", 0.3, 0.8268, 0.9317], ["La", 0.7402, 0.9233, 0.8067], ["O", 0.4747, 0.1161, 0.7647], ["La", 0.58, 0.4328, 0.7023], ["O", 0.2273, 0.8246, 0.6045], ["La", 0.4188, 0.5342, 0.9461], ["O", 0.0283, 0.0491, 0.6049], ["O", 0.362, 0.2027, 0.9621], ["O", 0.6954, 0.3841, 0.6659], ["O", 0.1671, 0.305, 0.7226], ["O", 0.8093, 0.3649, 0.9158], ["O", 0.6613, 0.3152, 0.6099], ["O", 0.9612, 0.0905, 0.8215], ["O", 0.7159, 0.9031, 0.8539], ["O", 0.9711, 0.5115, 0.6092], ["O", 0.0302, 0.0017, 0.6644], ["La", 0.9686, 0.3099, 0.8086], ["O", 0.9671, 0.9935, 0.9622], ["O", 0.8352, 0.7062, 0.9053], ["O", 0.9717, 0.3152, 0.8601], ["O", 0.5023, 0.0025, 0.9615], ["O", 0.8716, 0.7543, 0.6046], ["O", 0.1441, 0.8908, 0.7167], ["O", 0.8108, 0.1657, 0.9625], ["O", 0.3886, 0.3935, 0.6642], ["O", 0.0878, 0.6598, 0.9094], ["O", 0.3655, 0.0181, 0.6493], ["Nd", 0.519, 0.914, 0.8643], ["O", 0.4618, 0.4168, 0.7459], ["La", 0.1264, 0.2423, 0.6781], ["La", 0.8295, 0.9445, 0.6308], ["O", 0.3302, 0.6381, 0.6097], ["O", 0.5278, 0.6297, 0.7038], ["O", 0.1166, 0.108, 0.7685], ["O", 0.1039, 0.9977, 0.8605], ["La", 0.1566, 0.1055, 0.9353], ["La", 0.9803, 0.3161, 0.9321], ["La", 0.4876, 0.6111, 0.6454], ["O", 0.414, 0.1856, 0.7006], ["O", 0.5571, 0.3585, 0.8961], ["O", 0.6744, 0.4129, 0.9642], ["O", 0.1813, 0.2553, 0.8943], ["O", 0.8197, 0.1471, 0.6105], ["La", 0.7997, 0.5639, 0.6315], ["O", 0.5266, 0.9599, 0.7175], ["Nd", 0.846, 0.5744, 0.8116], ["O", 0.3032, 0.717, 0.8584], ["Nd", 0.8947, 0.5871, 0.938], ["Nd", 0.9496, 0.1157, 0.7413], ["Nd", 0.6991, 0.9569, 0.9392], ["O", 0.217, 0.4703, 0.8184], ["O", 0.1846, 0.3357, 0.9597], ["O", 0.6604, 0.0004, 0.6543], ["O", 0.3121, 0.0479, 0.9115]]}, "definitions": "The barrier for holes is the channel's valence edge less the insulator's, and that for electrons is the insulator's conduction edge less the channel's. By our own rule, the glass's valence edge passes over one filled level for every 20 anions, which in oxides usually puts it 0.2 to 0.7 eV under the highest, and with nitrogen can put it further. Its conduction edge passes over up to as many empty levels that are spread over fewer than ten atoms.", "run_times": ["r²SCAN and HSE06 on the channel's crystal in our DFT code (4 atoms): 11 s on 16 vCPUs (Intel Xeon).", "melt, quench and vibrations of the glass with PET-MAD, 6 runs (90 atoms): 1,825 to 2,388 s each on 4 vCPUs (AMD EPYC).", "r²SCAN relaxation of the glass in our DFT code, 6 runs (90 atoms): 134 to 750 s each on 16 vCPUs (AMD EPYC, Intel Xeon).", "levels of the glass in our DFT code, once with HSE06 and twice with dielectric-dependent PBE0, 6 runs (90 atoms): 271 to 945 s each on 16 vCPUs (AMD EPYC, Intel Xeon).", "melt and quench of the insulator on the channel with PET-MAD, 10 runs (277 atoms): 642 to 1,619 s each on 16 vCPUs (AMD EPYC, Intel Xeon).", "r²SCAN relaxation of the stack in our DFT code, 10 runs (367 atoms): 514 to 1,457 s each on 16 vCPUs (Intel Xeon)."]}